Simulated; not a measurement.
{"formula": "LaCu4Al2", "space_group": "I4/mmm", "property": "electric field gradients and quadrupole couplings", "method": {"name": "r²SCAN", "program": "dft", "known_error": "In our tests on 74 crystals, 83 quadrupole couplings of various elements lay typically 10% from the measured ones, and within 25% four times in five, though small ones can be far off."}, "notes": ["The gradients are for atoms at rest. Vzz is the tensor's principal value of largest size. A coupling is the size of eQVzz/h, for the isotope's tabulated quadrupole moment Q (Stone, IAEA, INDC(NDS)-0833, 2021)."], "caution": "Some of these results are doubtful; see the notes after them.", "structure": {"cell": {"a": 6.467, "c": 5.249}, "sites": [["La", "2a", 0, 0, 0], ["Cu", "8h", 0.3108, 0.3108, 0], ["Al", "4d", 0, 0.5, 0.25]], "relaxed_in": "r²SCAN", "starting_structure": "a calculated one from the Alexandria database"}, "values": {"sites": {"La": {"Vzz_1e21_V_per_m2": -6.42, "asymmetry": 0.0, "isotope": "139La", "quadrupole_coupling_size_MHz": 32.0, "highest_NQR_line_MHz": 6.85}, "Cu": {"Vzz_1e21_V_per_m2": 1.1, "asymmetry": 0.44, "Vzz_axis": "at right angles to c", "isotope": "63Cu", "quadrupole_coupling_size_MHz": 5.86, "highest_NQR_line_MHz": 3.02}, "Al": {"Vzz_1e21_V_per_m2": 0.12, "asymmetry": 0.0, "isotope": "27Al", "quadrupole_coupling_size_MHz": 0.435, "highest_NQR_line_MHz": 0.13}}}, "ground_state": {"method": "r²SCAN", "program": "dft", "energy_above_hull_meV_per_atom": 37, "magnetic_order": "none"}, "notes_on_the_results": {"notes": ["By Löwdin's projections, Cu's d orbitals hold 9.71 electrons, and dxy + dx²−y² − (dxz + dyz)/2 − dz² is −0.01, with z along the axis of Vzz. These counts move charge from anions to cations, so they compare only between sites with like neighbours, and to about 0.03 electron. A positive imbalance makes Vzz more positive, but uneven p orbitals, which aren't counted, often outweigh it.", "At La and Al, a coarser mesh of k-points may change the gradient by up to a quarter, or by 0.04 × 10²¹ V/m² where it is small."]}, "run_times": {"this_property": ["r²SCAN single point with electric field gradients (7 atoms, 16×16×16 k-mesh): 15 s on 16 vCPUs (AMD EPYC).", "r²SCAN single point with electric field gradients (7 atoms, 12×12×12 k-mesh): 24 s on 4 vCPUs (AMD EPYC).", "r²SCAN single point (7 atoms, 768 k-points): 19 s on 4 vCPUs (AMD EPYC).", "Together these used 6.9 vCPU-minutes."]}}